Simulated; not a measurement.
{"series": "The ions of FeOBrₙ, in the gas", "what_changes": "the number of Br ligands, n", "about": "These values are gathered from the members' own records, and the series may have further members that aren't given here. A pair of members is compared in the methods that have both. The methods disagree on it if two put it in opposite orders, each by more than any stated margin, and it's otherwise too close to tell if one is within that margin. Signs are counted likewise. A percentage is null where the mean size is within the margin. Agreement between methods doesn't show that they're right.", "quantities": [{"quantity": "the vertical ionisation energy, in eV", "methods_and_checks": ["Single points in PySCF, in a triple-zeta basis with diffuse functions (quadruple zeta for CCSD(T)), on ωB97X-D3(BJ) structures, with a shared spin–orbit shift and, unless the value is vertical, zero-point energy. A member may never have been made. The check that follows covers only the members that are marked as within it. On 24 measured vertical ionisation energies of transition metals' compounds (d⁰ and d¹⁰ halides and oxides, metallocenes and two carbonyls), ωB97M-V is off by a mean of 0.22 eV (2.3%), which passes the limit of 5% that was set beforehand, as do its trends."], "members": [{"member": "FeO", "note": "It's within the check. The double hybrid lies 0.75 eV outside the other functionals' range for this value. Either side may be wrong, as where one determinant describes a species badly.", "ωB97M-V": 8.67, "PBE0-D3(BJ)": 8.63, "r²SCAN-D4": 8.7, "B2GP-PLYP-D3(BJ)": 7.88, "CCSD(T)": 8.48}, {"member": "FeOBr", "note": "In ωB97M-V, FeOBr⁺ at the neutral's structure is a mixture of spins (⟨S²⟩ is 6.86, against 6.00 for a pure quintet), and no energy is corrected for that.", "ωB97M-V": 10.62, "PBE0-D3(BJ)": 10.53, "r²SCAN-D4": 10.29, "B2GP-PLYP-D3(BJ)": 10.63, "CCSD(T)": 10.67}, {"member": "FeOBr2", "note": "In ωB97M-V, FeOBr2⁺ at the neutral's structure is a mixture of spins (⟨S²⟩ is 4.38, against 3.75 for a pure quartet), and no energy is corrected for that. In the reference determinant of B2GP-PLYP-D3(BJ), FeOBr2 is a mixture of spins (⟨S²⟩ is 6.63, against 6.00 for a pure quintet), which makes B2GP-PLYP-D3(BJ) less sure.", "ωB97M-V": 10.53, "PBE0-D3(BJ)": 10.25, "r²SCAN-D4": 9.83, "B2GP-PLYP-D3(BJ)": 10.42, "CCSD(T)": 10.34}], "agreement": {"margin": 0.05, "all methods": {"on_each_member's_sign": {"agree": 3, "disagree": 0}, "on_each_pair's_order": {"agree": 3, "disagree": 0}}, "PBE0-D3(BJ) against ωB97M-V": {"on_each_member's_sign": {"agree": 3, "disagree": 0}, "on_each_pair's_order": {"agree": 3, "disagree": 0}, "mean_difference": -0.137, "mean_absolute_difference_as_percent_of_the_mean_size": 1.4, "mean_absolute_difference_in_changes_between_members_as_percent_of_their_mean_size": 12.3}, "r²SCAN-D4 against ωB97M-V": {"on_each_member's_sign": {"agree": 3, "disagree": 0}, "on_each_pair's_order": {"agree": 3, "disagree": 0}, "mean_difference": -0.333, "mean_absolute_difference_as_percent_of_the_mean_size": 3.6, "mean_absolute_difference_in_changes_between_members_as_percent_of_their_mean_size": 37.4}, "B2GP-PLYP-D3(BJ) against ωB97M-V": {"on_each_member's_sign": {"agree": 3, "disagree": 0}, "on_each_pair's_order": {"agree": 3, "disagree": 0}, "mean_difference": -0.297, "mean_absolute_difference_as_percent_of_the_mean_size": 3.1, "mean_absolute_difference_in_changes_between_members_as_percent_of_their_mean_size": 41.0}, "CCSD(T) against ωB97M-V": {"on_each_member's_sign": {"agree": 3, "disagree": 0}, "on_each_pair's_order": {"agree": 3, "disagree": 0}, "mean_difference": -0.11, "mean_absolute_difference_as_percent_of_the_mean_size": 1.4, "mean_absolute_difference_in_changes_between_members_as_percent_of_their_mean_size": 12.3}}}, {"quantity": "the adiabatic ionisation energy, in eV", "methods_and_checks": ["Single points in PySCF, in a triple-zeta basis with diffuse functions (quadruple zeta for CCSD(T)), on ωB97X-D3(BJ) structures, with a shared spin–orbit shift and, unless the value is vertical, zero-point energy. A member may never have been made. Each ion has the lowest form that any start reached. Other isomers weren't searched for, and may lie lower. The check that follows covers only the members that are marked as within it. On 23 measured adiabatic ionisation energies of transition metals' compounds (small oxides, carbonyls, Cp compounds and three monofluorides), ωB97M-V is off by a mean of 0.22 eV (2.9%), which passes the limit of 5% that was set beforehand, as do its trends."], "members": [{"member": "FeO", "note": "It's within the check. The double hybrid lies 0.73 eV outside the other functionals' range for this value. Either side may be wrong, as where one determinant describes a species badly.", "ωB97M-V": 8.66, "PBE0-D3(BJ)": 8.63, "r²SCAN-D4": 8.7, "B2GP-PLYP-D3(BJ)": 7.89, "CCSD(T)": 8.47}, {"member": "FeOBr", "note": "The double hybrid lies 0.76 eV outside the other functionals' range for this value. Either side may be wrong, as where one determinant describes a species badly. In B2GP-PLYP-D3(BJ) the adiabatic ionisation energy is above the vertical one, by up to 0.27 eV in electronic energy, which a method's own lowest structures and states couldn't give. These are single points on ωB97X-D3(BJ)'s, so at least one of the two values is poor there. Its own record has more doubts.", "ωB97M-V": 10.29, "PBE0-D3(BJ)": 10.13, "r²SCAN-D4": 9.67, "B2GP-PLYP-D3(BJ)": 11.04, "CCSD(T)": 10.13}, {"member": "FeOBr2", "note": "FeOBr2⁺ has 1 new O–Br contact at a bonding distance (1.81 Å). So this value isn't comparable with an intact ion's. In the reference determinant of B2GP-PLYP-D3(BJ), FeOBr2 is a mixture of spins (⟨S²⟩ is 6.63, against 6.00 for a pure quintet), which makes B2GP-PLYP-D3(BJ) less sure.", "ωB97M-V": 9.37, "PBE0-D3(BJ)": 9.45, "r²SCAN-D4": 9.92, "B2GP-PLYP-D3(BJ)": 8.9, "CCSD(T)": 9.69}], "agreement": {"margin": 0.05, "all methods": {"on_each_member's_sign": {"agree": 3, "disagree": 0}, "on_each_pair's_order": {"agree": 2, "disagree": 1}}, "PBE0-D3(BJ) against ωB97M-V": {"on_each_member's_sign": {"agree": 3, "disagree": 0}, "on_each_pair's_order": {"agree": 3, "disagree": 0}, "mean_difference": -0.0367, "mean_absolute_difference_as_percent_of_the_mean_size": 1.0, "mean_absolute_difference_in_changes_between_members_as_percent_of_their_mean_size": 14.7}, "r²SCAN-D4 against ωB97M-V": {"on_each_member's_sign": {"agree": 3, "disagree": 0}, "on_each_pair's_order": {"agree": 2, "disagree": 1}, "mean_difference": -0.01, "mean_absolute_difference_as_percent_of_the_mean_size": 4.3, "mean_absolute_difference_in_changes_between_members_as_percent_of_their_mean_size": 71.8}, "B2GP-PLYP-D3(BJ) against ωB97M-V": {"on_each_member's_sign": {"agree": 3, "disagree": 0}, "on_each_pair's_order": {"agree": 3, "disagree": 0}, "mean_difference": -0.163, "mean_absolute_difference_as_percent_of_the_mean_size": 7.0, "mean_absolute_difference_in_changes_between_members_as_percent_of_their_mean_size": 93.3}, "CCSD(T) against ωB97M-V": {"on_each_member's_sign": {"agree": 3, "disagree": 0}, "on_each_pair's_order": {"agree": 3, "disagree": 0}, "mean_difference": -0.01, "mean_absolute_difference_as_percent_of_the_mean_size": 2.4, "mean_absolute_difference_in_changes_between_members_as_percent_of_their_mean_size": 31.3}}}, {"quantity": "the adiabatic electron affinity, in eV", "methods_and_checks": ["Single points in PySCF, in a triple-zeta basis with diffuse functions (quadruple zeta for CCSD(T)), on ωB97X-D3(BJ) structures, with a shared spin–orbit shift and, unless the value is vertical, zero-point energy. A member may never have been made. Each ion has the lowest form that any start reached. Other isomers weren't searched for, and may lie lower. The check that follows covers only the members that are marked as within it. On 36 measured adiabatic electron affinities of transition metals' compounds (mostly oxides and carbonyls, with only two halides), ωB97M-V is off by a mean of 0.20 eV (9.8%), which passes the limit of 12% that was set beforehand, as do its trends."], "members": [{"member": "FeO", "note": "It's within the check. In ωB97M-V, FeO⁻ is a mixture of spins (⟨S²⟩ is 4.30, against 3.75 for a pure quartet), and no energy is corrected for that.", "ωB97M-V": 1.58, "PBE0-D3(BJ)": 1.38, "r²SCAN-D4": 1.38, "B2GP-PLYP-D3(BJ)": 1.89, "CCSD(T)": 1.51}, {"member": "FeOBr", "ωB97M-V": 2.8, "PBE0-D3(BJ)": 2.58, "r²SCAN-D4": 2.51, "B2GP-PLYP-D3(BJ)": 2.48, "CCSD(T)": 2.49}, {"member": "FeOBr2", "note": "In the reference determinant of B2GP-PLYP-D3(BJ), FeOBr2 is a mixture of spins (⟨S²⟩ is 6.63, against 6.00 for a pure quintet), which makes B2GP-PLYP-D3(BJ) less sure.", "ωB97M-V": 4.34, "PBE0-D3(BJ)": 4.05, "r²SCAN-D4": 3.58, "B2GP-PLYP-D3(BJ)": 4.62, "CCSD(T)": 4.17}], "agreement": {"margin": 0.05, "all methods": {"on_each_member's_sign": {"agree": 3, "disagree": 0}, "on_each_pair's_order": {"agree": 3, "disagree": 0}}, "PBE0-D3(BJ) against ωB97M-V": {"on_each_member's_sign": {"agree": 3, "disagree": 0}, "on_each_pair's_order": {"agree": 3, "disagree": 0}, "mean_difference": -0.237, "mean_absolute_difference_as_percent_of_the_mean_size": 8.1, "mean_absolute_difference_in_changes_between_members_as_percent_of_their_mean_size": 3.3}, "r²SCAN-D4 against ωB97M-V": {"on_each_member's_sign": {"agree": 3, "disagree": 0}, "on_each_pair's_order": {"agree": 3, "disagree": 0}, "mean_difference": -0.417, "mean_absolute_difference_as_percent_of_the_mean_size": 14.3, "mean_absolute_difference_in_changes_between_members_as_percent_of_their_mean_size": 20.3}, "B2GP-PLYP-D3(BJ) against ωB97M-V": {"on_each_member's_sign": {"agree": 3, "disagree": 0}, "on_each_pair's_order": {"agree": 3, "disagree": 0}, "mean_difference": 0.09, "mean_absolute_difference_as_percent_of_the_mean_size": 10.4, "mean_absolute_difference_in_changes_between_members_as_percent_of_their_mean_size": 22.8}, "CCSD(T) against ωB97M-V": {"on_each_member's_sign": {"agree": 3, "disagree": 0}, "on_each_pair's_order": {"agree": 3, "disagree": 0}, "mean_difference": -0.183, "mean_absolute_difference_as_percent_of_the_mean_size": 6.3, "mean_absolute_difference_in_changes_between_members_as_percent_of_their_mean_size": 8.7}}}, {"quantity": "the peak of the total cross section for ionisation by electrons, in Å²", "methods_and_checks": ["The binary-encounter-Bethe (BEB) model, on PySCF's Hartree–Fock orbitals with its threshold moved to DFT's ionisation energy, or on G₀W₀'s levels from ωB97X-D3(BJ). Both have core potentials beyond Ne. On 1 measured peak cross section of a transition metal's compound, BEB on Hartree–Fock's levels is off by 0.30 Å² (2.0%), but that is too few to judge."], "members": [{"member": "FeO", "note": "Hartree–Fock's electronic state is only partly like DFT's, so the sum on its levels is rougher than usual.", "BEB on Hartree–Fock's levels": 4.81, "BEB on G₀W₀'s levels": 6.36}, {"member": "FeOBr", "BEB on Hartree–Fock's levels": 8.03, "BEB on G₀W₀'s levels": 8.89}, {"member": "FeOBr2", "note": "Hartree–Fock's electronic state is only partly like DFT's, so the sum on its levels is rougher than usual. In the reference determinant of B2GP-PLYP-D3(BJ), FeOBr2 is a mixture of spins (⟨S²⟩ is 6.63, against 6.00 for a pure quintet), which makes B2GP-PLYP-D3(BJ) less sure.", "BEB on Hartree–Fock's levels": 11.4, "BEB on G₀W₀'s levels": 12.6}], "agreement": {"BEB on G₀W₀'s levels against BEB on Hartree–Fock's levels": {"on_each_member's_sign": {"agree": 3, "disagree": 0}, "on_each_pair's_order": {"agree": 3, "disagree": 0}, "mean_difference": 1.2, "mean_absolute_difference_as_percent_of_the_mean_size": 14.9, "mean_absolute_difference_in_changes_between_members_as_percent_of_their_mean_size": 10.5}}}, {"quantity": "the mean static electronic polarisability, in Å³", "methods_and_checks": ["ωB97M-V without its VV10 term, in PySCF, with all electrons in x2c-TZVPPall and diffuse functions. The polarisability is the electronic part alone, from the dipole in small static fields. The check that follows covers only the members that are marked as within it. On 16 measured polarisabilities (of hydrides, halides, three metallocenes and OsO4), ωB97M-V is off by a mean of 0.31 Å³ (3.6%), which passes the limit of 6% that was set beforehand, as do its trends."], "members": [{"member": "FeO", "ωB97M-V": 5.92}, {"member": "FeOBr", "ωB97M-V": 8.47}, {"member": "FeOBr2", "note": "In the reference determinant of B2GP-PLYP-D3(BJ), FeOBr2 is a mixture of spins (⟨S²⟩ is 6.63, against 6.00 for a pure quintet), which makes B2GP-PLYP-D3(BJ) less sure.", "ωB97M-V": 12.6}]}]}